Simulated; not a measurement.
{"formula": "NaFe3(PO4)3", "space_group": "C2/c", "property": "Bader charges", "method": {"name": "r²SCAN+U (U = 2.5 eV on Fe), with Bader's analysis of the density", "program": "our DFT code", "known_error": "In our tests on over 100 crystals, our DFT code's and VASP's mean charges of an element differed by 0.01 e in the median, and by about 0.3 e at most, in perchlorates, where our DFT code's match a calculation with all the electrons."}, "notes": ["Sites are numbered by element in the order of the structure's list, and are given only where an element's atoms differ by 0.05 e or more.", "A Bader charge is not an oxidation state: in a salt it's usually smaller, and in an alloy it also counts how the atoms share the space.", "Our own script averages the atoms' charges, and gives any maximum of the density on a bond between two like atoms of a non-metal or metalloid to those atoms.", "The remaining notes are on the crystal's structure and ground state.", "In our tests on oxides, the gap in r²SCAN with a U missed measured ones by 0.5 eV on average, and was about as often too wide as too narrow.", "r²SCAN+U can choose the wrong magnetic order, or give one to a crystal that really has none."], "structure": {"cell": {"a": 11.592, "b": 12.354, "c": 6.477, "beta": 113.94}, "sites": [["Na", "4e", 0, 0.0008, 0.25], ["Fe", "4e", 0, 0.7152, 0.25], ["Fe", "8f", 0.2156, 0.1621, 0.6182], ["P", "4e", 0, 0.3125, 0.25], ["P", "8f", 0.2258, 0.1115, 0.1103], ["O", "8f", 0.0379, 0.2385, 0.4675], ["O", "8f", 0.1109, 0.3813, 0.2667], ["O", "8f", 0.1355, 0.3902, 0.851], ["O", "8f", 0.165, 0.0002, 0.1008], ["O", "8f", 0.1464, 0.1662, 0.8766], ["O", "8f", 0.2112, 0.1788, 0.2989]], "relaxed_in": "r²SCAN+U (U = 2.5 eV on Fe)", "starting_structure": "a measured one from the Crystallography Open Database"}, "values": {"mean_charges_e": {"Na": 0.9, "Fe": 1.87, "P": 3.88, "O": -1.51}, "charges_of_unlike_sites_e": {"Fe1": 2.03, "Fe2": 1.8, "O1": -1.5, "O2": -1.49, "O3": -1.46, "O4": -1.56, "O5": -1.53, "O6": -1.53}, "mean_basin_volumes_Å3": {"Na": 8.5, "Fe": 8.3, "P": 2.8, "O": 14.1}}, "ground_state": {"method": "r²SCAN+U", "program": "our DFT code", "energy_above_hull_meV_per_atom": 36, "magnetic_order": "antiferromagnetic"}, "notes_on_the_results": {"notes": ["The remaining notes are on the crystal's structure and ground state.", "An atom of Fe has a shortest bond of 1.94 Å, against 2.12 in the starting structure."]}, "run_times": {"this_property": ["Our DFT code, r²SCAN+U single point with Bader charges (76 atoms, 48 k-points, spin-polarised): 6.0 min on 16 vCPUs (AMD EPYC)."]}}